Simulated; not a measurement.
{"formula": "CaY2SnC", "space_group": "P4/mmm", "property": "electric field gradients and quadrupole couplings", "method": {"name": "r²SCAN", "program": "dft", "known_error": "In our tests on 74 crystals, 83 quadrupole couplings of various elements lay typically 10% from the measured ones, and within 25% four times in five, though small ones can be far off."}, "notes": ["The gradients are for atoms at rest. Vzz is the tensor's principal value of largest size. A coupling is the size of eQVzz/h, for the isotope's tabulated quadrupole moment Q (Stone, IAEA, INDC(NDS)-0833, 2021).", "Spin–orbit coupling is left out, which can move the gradients at and beside Sn. In our tests it moved some heavy elements' by next to nothing, and Bi's in Bi₂Se₃ by over half."], "caution": "Some of these results are doubtful; see the notes after them.", "structure": {"cell": {"a": 4.905, "c": 4.937}, "sites": [["Ca", "1a", 0, 0, 0], ["Y", "2e", 0, 0.5, 0.5], ["Sn", "1c", 0.5, 0.5, 0], ["C", "1b", 0, 0, 0.5]], "relaxed_in": "r²SCAN", "starting_structure": "a calculated one from the Alexandria database"}, "values": {"sites": {"Ca": {"Vzz_1e21_V_per_m2": -9.01, "asymmetry": 0.0, "Vzz_axis": "along c (towards a neighbouring C)", "isotope": "43Ca", "quadrupole_coupling_size_MHz": 8.88, "highest_NQR_line_MHz": 1.9}, "Y": {"Vzz_1e21_V_per_m2": -25.6, "asymmetry": 0.03}, "Sn": {"Vzz_1e21_V_per_m2": 4.88, "asymmetry": 0.0}, "C": {"Vzz_1e21_V_per_m2": 0.5, "asymmetry": 0.0}}}, "ground_state": {"method": "r²SCAN", "program": "dft", "energy_above_hull_meV_per_atom": 22, "magnetic_order": "none"}, "notes_on_the_results": {"notes": ["At Y, Sn and C, a coarser mesh of k-points may change the gradient by up to a quarter, or by 0.04 × 10²¹ V/m² where it is small."]}, "run_times": {"this_property": ["r²SCAN single point with electric field gradients, 2 runs (5 atoms): 13 s (1,458 k-points) and 20 s (3,168 k-points) on 4 vCPUs (AMD EPYC)."]}}